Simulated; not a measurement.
{"formula": "FrCr(SeO4)2", "space_group": "R-3", "property": "Bader charges", "method": {"name": "r²SCAN+U (U = 1 eV on Cr), with Bader's analysis of the density", "program": "our DFT code", "known_error": "In our tests on over 100 crystals, our DFT code's and VASP's mean charges of an element differed by 0.01 e in the median, and by about 0.3 e at most, in perchlorates, where our DFT code's match a calculation with all the electrons."}, "notes": ["A Bader charge is not an oxidation state: in a salt it's usually smaller, and in an alloy it also counts how the atoms share the space.", "Our own script averages the atoms' charges, and gives any maximum of the density on a bond between two like atoms of a non-metal or metalloid to those atoms.", "The values leave out spin–orbit coupling.", "The remaining notes are on the crystal's structure and ground state.", "Nearly all the compounds of Fr from which the hull is built are copies of like elements' compounds, so a missing competing phase is likelier than usual.", "In our tests on oxides, the gap in r²SCAN with a U missed measured ones by 0.5 eV on average, and was about as often too wide as too narrow.", "r²SCAN+U can choose the wrong magnetic order, or give one to a crystal that really has none."], "caution": "The crystal's structure or ground state is in some doubt; see the notes after the results.", "structure": {"cell": {"a": 4.986, "c": 28.045}, "sites": [["Fr", "3a", 0, 0, 0], ["Cr", "3b", 0, 0, 0.5], ["Se", "6c", 0, 0, 0.2268], ["O", "6c", 0, 0, 0.2846], ["O", "18f", 0.0034, 0.3674, 0.875]], "relaxed_in": "r²SCAN+U (U = 1 eV on Cr)", "starting_structure": "a guess, made by putting other elements into another crystal's structure, with its cell estimated from like compounds, by learned potentials and a fit to DFT's volumes"}, "values": {"mean_charges_e": {"Fr": 0.94, "Cr": 1.99, "Se": 3.0, "O": -1.11}, "mean_basin_volumes_Å3": {"Fr": 42.4, "Cr": 7.7, "Se": 8.3, "O": 16.0}}, "ground_state": {"method": "r²SCAN+U", "program": "our DFT code", "energy_above_hull_meV_per_atom": 0, "magnetic_order": "ferromagnetic", "kind_of_order_is_decided_in_this_method": false}, "notes_on_the_results": {"notes": ["The basins leave out 3% of the cell, where the density is under 0.001 electrons per bohr³.", "The remaining notes are on the crystal's structure and ground state.", "The magnetic order is undecided, since the lowest states are too close to rank with confidence."]}, "run_times": {"this_property": ["Our DFT code, r²SCAN+U single point with Bader charges (12 atoms, 256 k-points, spin-polarised): 24 s on 16 vCPUs (Intel Xeon)."]}}